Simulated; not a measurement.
{"formula": "MgZrNi2Sb2", "space_group": "I-42d", "property": "large polarons", "method": {"name": "r²SCAN, by Fröhlich's model and Feynman's solution of it, from the band masses, the Born charges and the vibrations at Γ", "program": "dft", "known_error": "In our tests on six simple semiconductors and halides, the electrons' coupling lay within 20% of the value that follows from measurements in five (listed by Devreese, arXiv:cond-mat/0004497) and was half of it in CuCl (whose measured phonon we took from memory), and holes, edges of d or f bands and compounds of Pb, Bi or Po weren't tested."}, "notes": ["Spin–orbit coupling is left out. Where an edge is made of the levels of Sb, other than s levels, it can change that carrier's mass severalfold, and the other values change with the mass.", "Masses are in electron masses, at the polar phonons' energy from each band edge, and α is the Fröhlich coupling. The model leaves out short-range forces, which can trap a carrier whatever its α.", "Here k is in the reciprocal vectors of the cell that is given."], "caution": "Some of these results are doubtful; see the notes after them.", "structure": {"cell": {"a": 6.079, "c": 12.156}, "sites": [["Mg", "4a", 0, 0, 0], ["Zr", "4b", 0, 0, 0.5], ["Ni", "8d", 0.261, 0.25, 0.125], ["Sb", "8c", 0, 0, 0.2457]], "relaxed_in": "r²SCAN", "starting_structure": "a calculated one from the Open Quantum Materials Database"}, "values": {"electron_frohlich_coupling": null, "electron_polaron_binding_meV": null, "electron_polaron_mass_m_e": null, "hole_frohlich_coupling": 0.14, "hole_polaron_binding_meV": 4.3, "hole_polaron_mass_m_e": 0.39, "mean_longitudinal_polar_phonon_meV": 31}, "ground_state": {"method": "r²SCAN", "program": "dft", "energy_above_hull_meV_per_atom": 0, "magnetic_order": "none"}, "notes_on_the_results": {"notes": ["ε∞ is 18.63 and ε₀ is 23.6, and 1/ε∞ − 1/ε₀, as a mean over directions, is 0.0113. The longitudinal polar modes that screen most lie between 28 and 33 meV.", "Electrons, at Γ: the conductivity mass is 0.72, and α uses ⟨√m⟩² = 1.1. Summed over the polar modes, α is 0.25, and with a mean phonon of 31 meV the length √(ħ/2mω) is 10.4 Å. The polaron is bound by 7.9 meV, and its mass is 0.77. With the band's anisotropy, the coupling adds to the polaron's mass, to first order, as α = 0.34 would in a round band. By direction and band, the masses run from about 0.55 to 18 or more, so one mass stands for them only roughly. Another valley at a point near k = (0.1, 0, 1), 0.06 eV further from the gap, is left out. None of these numbers for the electrons counts as a value, since their band is so far from a parabola that the conductivity mass may be far too light.", "Holes, at Γ: the conductivity mass is 0.38, and α uses ⟨√m⟩² = 0.35. Summed over the polar modes, α is 0.14, and with a mean phonon of 31 meV the length √(ħ/2mω) is 18.7 Å. The polaron is bound by 4.3 meV, and its mass is 0.39.", "Each band within 0.12 eV of an edge is calculated out to 0.4 Å⁻¹ from it, and interpolated smoothly between the calculated directions. The conductivity mass is from the carriers' mean squared speed in those bands, by Boltzmann's weights. Their kT is set to two fifths of the phonons' energy, so that a parabolic band's current would be carried at that energy.", "For the coupling and the range of masses, a band is taken as a parabola in each direction, which understates α and the polaron's mass where it flattens further out. Where it doesn't reach the phonons' energy, the parabola is fitted where it comes nearest to that, and is rough. In the coupling, a split-off band counts by its Boltzmann factor at 300 K, or is left out if it's over 0.04 eV away and flat in some direction. A polaron's mass is the conductivity mass times the factor that Feynman's whole solution gives for the ellipsoid that best fits its band.", "With so narrow a calculated gap, ε∞ and a light band's mass can be far off, and the polarons' values with them.", "The remaining notes are on the crystal's structure and ground state.", "Without spin–orbit coupling, a narrow gap in r²SCAN of a compound of Sb, Te, Hg or Tl can be too wide as well as too narrow."]}, "run_times": {"this_property": ["r²SCAN DFPT Γ-point phonons, permittivity and Born charges with their ground state (12 atoms, 200 k-points, further k-points of its own for the field's response): 99 s on 16 vCPUs (AMD EPYC).", "r²SCAN single point with band energies, 4 runs (12 atoms, 5×5×5 k-mesh): from 21 s (bands at 7 k-points) to 36 s (bands at 49 k-points) on 4 vCPUs (Intel Xeon), summing to 1.7 min.", "r²SCAN single point with band energies, 4 runs (12 atoms, 5×5×5 k-mesh): from 19 s (bands at 11 k-points) to 1.9 min (bands at 169 k-points) on 4 vCPUs (Intel Xeon), summing to 3.0 min.", "Together these used 45 vCPU-minutes."]}}